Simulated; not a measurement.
{"formula": "Ti4AuSnC2", "space_group": "P-6m2", "property": "magnetic ground state among collinear orders", "method": {"name": "r²SCAN", "program": "dft", "known_error": "On metals with no moment on V to Ni or in an f shell in our tests, it told rightly whether a magnet has a net moment or is an antiferromagnet in 4 of 7, gave moments to 7 of 18 that have no magnetic order, and made weak magnets' moments several times too large. Its competing phases and elements may have used any of our builds. Put on one zero, their energies agreed within 0.13 meV per atom in nine of ten, but about one magnetic run in fifty ended in another state."}, "notes": ["The values leave out spin–orbit coupling."], "structure": {"cell": {"a": 3.115, "c": 13.671}, "sites": [["Ti", "2g", 0, 0, 0.3289], ["Ti", "2h", "1/3", "2/3", 0.1624], ["Au", "1a", 0, 0, 0], ["Sn", "1d", "1/3", "2/3", 0.5], ["C", "2i", "2/3", "1/3", 0.246]], "relaxed_in": "r²SCAN", "starting_structure": "a calculated one from the Open Quantum Materials Database"}, "values": {"magnetic_order": "none", "kind_of_order_is_decided_in_this_method": true, "net_moment_μB_per_formula_unit": 0.0}, "ground_state": {"method": "r²SCAN", "program": "dft", "energy_above_hull_meV_per_atom": 26}, "notes_on_the_results": {"notes": ["No lower state came from starting with parallel or opposed spins. The relaxation ended with a net 0.17 μB in its cell of 8 atoms, which counts as only a trace, so the final run had no spin."]}}